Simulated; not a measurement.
{"formula": "BaCa(CO3)2", "space_group": "P2_1/m", "property": "point defect", "of": {"defect": "La on Ba's site"}, "method": {"name": "DD-RSH-CAM supercell at one k-point, with the atoms held where r²SCAN left them after a search in PBEsol, and corrected for its size", "program": "VASP 6.6.1, with our DFT code for the band gap and the permittivities, and pydefect 0.10.1 for the correction", "known_error": "Seventeen donors' levels were 0.19 eV from measured ones on average, but the six deeper than 0.1 eV were 0.4 off and the worst 1.7."}, "notes": ["Charges from +1 to −3 were calculated, in a supercell of 80 atoms whose images lie 10.3 Å apart. There, at one mean-value k-point, away from Γ, VASP relaxed 18 defect structures with PBEsol, and then, with r²SCAN, the best at each charge that the defect held. A relaxation stops, often at its first step in the second functional, once it is predicted to gain under 4 meV more in the first or 8 meV in the second, and that gain is counted. One that runs out of steps may have up to 50 meV left. The size correction (after Kumagai and Oba) uses a static permittivity of 7.4 to 9.6 by axis.", "Where La has a partly filled d or f shell, its levels are less sure, since its structures and spins are r²SCAN's, and a hybrid too can misplace such a shell.", "The remaining notes are on the crystal's structure and ground state.", "The gap in r²SCAN is typically 20 to 30% too narrow, by our tests."], "caution": "Some of these results are doubtful; see the notes after them.", "structure": {"cell": {"a": 6.541, "b": 5.249, "c": 8.094, "beta": 106.21}, "sites": [["Ba", "2e", 0.2102, 0.25, 0.3518], ["Ca", "2e", 0.3038, 0.25, 0.8767], ["C", "2e", 0.7478, 0.25, 0.399], ["C", "2e", 0.7531, 0.25, 0.8854], ["O", "2e", 0.64, 0.25, 0.5085], ["O", "2e", 0.9374, 0.25, 0.8638], ["O", "4f", 0.1923, 0.5382, 0.6538], ["O", "4f", 0.3475, 0.5394, 0.1064]], "relaxed_in": "r²SCAN", "starting_structure": "a measured one from the Crystallography Open Database"}, "values": {"host_band_gap_eV": 9.44, "stable_charges": [1, -1, -2, -3], "transition_levels": [{"charges": "+1/-1", "above_valence_band_eV": 6.9, "below_conduction_band_eV": 2.54}, {"charges": "-1/-2", "above_valence_band_eV": 8.15, "below_conduction_band_eV": 1.29}, {"charges": "-2/-3", "above_valence_band_eV": 8.37, "below_conduction_band_eV": 1.07}]}, "ground_state": {"method": "r²SCAN", "program": "our DFT code", "energy_above_hull_meV_per_atom": 0, "magnetic_order": "none"}, "notes_on_the_results": {"notes": ["VASP then ran DD-RSH-CAM on five of the defect's structures and on the perfect cell, with the atoms held. Those are the states that were stable in r²SCAN or might become so, and the hybrid hasn't tested any other charge. The valence-band top is the perfect cell's highest level, moved by r²SCAN's step from its k-point to the true top, and the gap of 9.4 eV is DD-RSH-CAM's by our DFT code. DD-RSH-CAM's share of exact exchange falls from 100% at short range to 37% at long range, which is the inverse of the crystal's electronic permittivity, and is half way between at 0.3 Å.", "As the Fermi level rises through the gap, the defect's charge goes from +1 to −1, then −2, then −3. (+1/−1) lies 6.90 eV above the valence-band top and 2.54 eV below the conduction-band bottom. It takes more than one electron at once (negative U), and there the charge 0 lies 0.35 eV higher. (−1/−2) lies 8.15 eV above the valence-band top and 1.29 eV below the conduction-band bottom. (−2/−3) lies 8.37 eV above the valence-band top and 1.07 eV below the conduction-band bottom.", "Counting from the valence-band top, the study from r²SCAN's energies, in HSE06's gap of 6.7 eV, has (+1/−1) at 4.71 eV; (−1/−2) at 5.98 eV; (−2/−3) at 6.32 eV. That puts (+1/−1) 2.01 eV, (−1/−2) 0.74 eV and (−2/−3) 0.40 eV below HSE06's conduction-band bottom.", "At a charge of +1, it has 10 O at 2.44 to 3.20 Å and 5 C at 2.98 to 3.36 Å, where Ba had 11 O at 2.74 to 3.15 Å and 5 C at 3.15 to 3.30 Å (of which 1 O is now 3.48 Å away). At a charge of −1, it has 8 O at 2.09 to 2.99 Å and 3 C at 3.15 to 3.40 Å, where Ba had 11 O at 2.74 to 3.15 Å and 5 C at 3.15 to 3.30 Å (of which 2 C are now 3.62 to 3.80 Å away and 3 O are now 3.34 to 3.83 Å away), and lies 0.6 Å off the site, and one C atom has moved 0.9 Å away from the defect's site. At a charge of −2, with one unpaired electron and 57% of the atoms' spin on one C, it has 7 O at 2.09 to 2.97 Å and 3 C at 3.18 to 3.42 Å, where Ba had 11 O at 2.74 to 3.15 Å and 5 C at 3.15 to 3.30 Å (of which 2 C are now 3.66 to 3.99 Å away and 4 O are now 3.07 to 3.89 Å away), and lies 0.7 Å off the site, and one C atom has moved 1.0 Å away from the defect's site. At a charge of −3, it has 7 O at 2.38 to 2.79 Å and 3 C at 2.43 to 3.26 Å, where Ba had 11 O at 2.74 to 3.15 Å and 5 C at 3.15 to 3.30 Å (of which 2 C are now 3.79 to 4.32 Å away and 4 O are now 3.32 to 4.34 Å away), and lies 1.0 Å off the site, and 2 O atoms have moved 0.5 to 0.7 Å off their sites.", "At a charge of −2, DD-RSH-CAM leaves a force of 1.5 eV/Å, net of any in the perfect cell, on an atom, so that state might gain up to some tenths of an eV by relaxing.", "This La has its usual valence at a charge of +1, so at −1, −2 and −3 the last electrons may be trapped on the host's atoms beside it. Only the nearest neighbours are listed, so longer bonds may be left out.", "The charge −2 is stable by only 0.11 eV, which is within this method's error, so it may not be stable at all. In the study in r²SCAN, the last electron at a charge of −2 and −3 is bound hardly more deeply, if at all, than one that traps itself in the perfect crystal, which gains 1.86 eV with its self-interaction avoided. So it may belong or pass to the host, and those charges may not be stable. In our tests on nine oxides of Zn, Cd or main-group metals, DD-RSH-CAM's gap was always wider than the measured one, by 0.7 eV on average. So this gap may be too wide, and levels may lie nearer one edge or both than is given."]}, "run_times": {"this_property": ["Our DFT code, r²SCAN DFPT permittivity and Born charges with their ground state (20 atoms, 36 k-points, further k-points of its own for the field's response): 12 s on 16 vCPUs (AMD EPYC).", "Our DFT code, RPA@r²SCAN dielectric matrix at one q-point with its ground state (20 atoms, 2 k-points, 1,113 empty bands, 150 eV screening cutoff): 30 s on 16 vCPUs (AMD EPYC).", "Our DFT code, DD-RSH-CAM single point (20 atoms, 24 k-points): 56 s on 16 vCPUs (AMD EPYC).", "Our DFT code, DD-RSH-CAM's screened stand-in single point with band energies (20 atoms, 24 k-points, bands at 2 k-points): 1.8 min on 16 vCPUs (AMD EPYC).", "Our DFT code, r²SCAN single point (20 atoms, 36 k-points): 9 s on 4 vCPUs (AMD EPYC).", "Our DFT code, HSE06 single point with band energies (20 atoms, 24 k-points, bands at 2 k-points): 53 s on 16 vCPUs (AMD EPYC).", "Our DFT code, r²SCAN single point with band energies (20 atoms, 72 k-points, bands at 4 k-points): 15 s on 4 vCPUs (AMD EPYC).", "Our DFT code, r²SCAN DFPT Γ-point phonons, permittivity and Born charges with their ground state (20 atoms, 36 k-points, further k-points of its own for the field's response): 36 s on 16 vCPUs (AMD EPYC).", "pydefect, finite-size charge corrections, 25 runs: 2 to 3 s each on 4 vCPUs, summing to 53 s.", "Its runs, timed or not, include those on the perfect crystal, and the semilocal search for the defect's structures."]}}